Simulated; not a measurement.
{"formula": "ScTi3Cu2", "space_group": "P4mm", "property": "Bader charges", "method": {"name": "r²SCAN, with Bader's analysis of an all-electron density by linearised augmented plane waves (LAPW), on the structure that was relaxed by PAW", "program": "The DFT code, after a first analysis in the DFT code", "known_error": "LAPW is used since a first analysis by PAW showed a very flat density between the atoms. There a small change of the density can create, remove or multiply the electrons outside the atoms, and the DFT code warns that even a small error or strain can change an atom's charge by over 1 e. We give no figure for LAPW's own error, and these values are for one functional, one volume and one k-mesh, and for its default basis. A larger basis can still change or remove a faint maximum."}, "notes": ["Sites are numbered by element in the order of the structure's list, and are given only where an element's atoms differ by 0.05 e or more.", "A Bader charge is not an oxidation state: in a salt it's usually smaller, and in an alloy it also counts how the atoms share the space.", "Our own script averages the atoms' charges, and gives any maximum of the density on a bond between two like atoms of a non-metal or metalloid to those atoms.", "Electrons between the atoms, as in an electride, count as an atom's unless the density has a maximum there.", "The remaining notes are on the crystal's structure and ground state.", "r²SCAN can give a metal moments that are too large, or that the real one lacks, and can choose the wrong order."], "caution": "The crystal's structure or ground state is in some doubt; see the notes after the results.", "values": {"mean_charges_e": {"Sc": 1.2, "Ti": 0.56, "Cu": -1.3}, "charges_of_unlike_sites_e": {"Ti1": 0.77, "Ti2": 0.78, "Ti3": 0.14}, "mean_basin_volumes_Å3": {"Sc": 13.0, "Ti": 14.8, "Cu": 19.3}, "electrons_outside_the_atoms_per_formula_unit": 0.3}, "structure": {"cell": {"a": 2.982, "c": 10.94}, "sites": [["Sc", "1a", 0, 0, 0], ["Ti", "1a", 0, 0, 0.3201], ["Ti", "1b", 0.5, 0.5, 0.4868], ["Ti", "1b", 0.5, 0.5, 0.7914], ["Cu", "1a", 0, 0, 0.6375], ["Cu", "1b", 0.5, 0.5, 0.1752]], "relaxed_in": "r²SCAN", "starting_structure": "a calculated one from the Open Quantum Materials Database"}, "ground_state": {"method": "r²SCAN", "program": "dft", "energy_above_hull_meV_per_atom": 77, "magnetic_order": "antiferromagnetic", "kind_of_order_is_decided_in_this_method": false}, "notes_on_the_results": {"notes": ["The density has maxima away from the nuclei, whose 0.30 electrons per formula unit belong to no atom.", "Those maxima are faint: on the way to a nearby nucleus the density falls by at most 0.51%. The charges of a formula unit's atoms add up to the electrons outside the atoms, and so depend on them too.", "Without the faint maxima, the charge of one of Ti's sites would be about 0.15 e lower, by a rough estimate that shares each maximum equally among its nearest atoms.", "No other run in this record confirms LAPW's figures.", "The LAPW run was spin-polarised, and its cell of 12 atoms ended with an absolute magnetisation of 1.87 μB, for the first analysis's 1.83.", "The remaining notes are on the crystal's structure and ground state.", "The magnetic order is undecided, since the lowest states are too close to rank with confidence."]}, "run_times": {"this_property": ["r²SCAN single point with Bader charges (12 atoms, 576 k-points, spin-polarised): 64 s on 16 vCPUs (AMD EPYC).", "r²SCAN all-electron LAPW single point with Bader charges (12 atoms, 576 k-points, spin-polarised): 9.2 min on 4 vCPUs (Intel Xeon).", "Together these used 54 vCPU-minutes."]}}